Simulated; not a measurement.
{"material": "amorphous Zr₀.₈Nb₀.₂O₂.₁ on GaN", "family": "amorphous insulators on GaN and silicon carbide", "design": {"channel": "GaN", "host": "Zr", "guest": "Nb", "share": 0.2, "nitrogen": 0}, "what": "one periodic stack of amorphous Zr₀.₈Nb₀.₂O₂.₁ and GaN(0001), with two interfaces", "formula": "Ga120Nb6Zr24H18N120O72", "method": "Quenched from the melt with the learned potential PET-MAD, and partly relaxed in r²SCAN with the channel's inner planes held. The barriers use this stack's line-up, HSE06 edges for the channel, and dielectric-dependent PBE0 edges for the vibrating glass. The channel is two mirrored halves, whose backs are capped with hydrogen and face each other across a gap.", "check_against_measurements": {"summary": "Barriers for holes were compared with 18 photoemission values from three groups, mostly of simple oxides on GaN. A change of insulator within one group's values was 0.63 eV off, against 1.03 eV for predicting no change, but among the metal oxides alone it was hardly better than predicting no change. Barriers for electrons failed the same check (1.6 eV off, no better than no change), and oxynitrides, the interface's own dipole and the other properties are unchecked.", "properties": {"barrier for holes": {"bar": "missed, with an error in a change of 0.63 eV, where 0.5 was allowed and predicting no change gives 1.03", "least_change_taken_as_resolved": "0.65 eV"}}, "failed": {"barrier for electrons": "an error in a change of 1.63 eV, against a bar of 0.50 and 1.60 for predicting no change"}}, "known_limit": "Against 12 measured cases on GaN and SiC, ten of this method's conduction edges were within about 0.8 eV, as often high as low. MgO's was about 3 eV too low, and that of an oxide of Al and Ti 1.5 eV too high. So a change in the barrier for electrons between insulators was no better than predicting none.", "caveats": ["By our own rule, a cell is partly crystallised if its cations' strongest Bragg peak is over half a perfect crystal's. Glassy ones have 0.15 to 0.4 of it, and some lie between.", "The hybrid's gaps of these glasses can miss those of real films by about 2 eV either way. Silica's is 9.9 eV against a measured 8.9 (Afanas'ev and Stesmans, 2000), and MgO's barriers on GaN are 2.3 eV for holes and 0.1 for electrons, against a measured 1.2 and 2.8 (Supardan and colleagues, 2019)."], "against_photoemission": "This very pair wasn't compared. In the check's ZrO₂ on GaN, the insulator's conduction edge over the channel's valence edge is 0.32 eV below one group's measured value, and the barrier for holes is 0.75 eV above one group's measured value. This design may miss by another amount.", "quench_ps": 13.8, "partly_crystallised": false, "strongest_bragg_peak_of_the_cations": 0.407, "barriers_ev": {"electrons": 1.135, "holes": 0.982}, "r2scan_gap_at_one_k_point_ev": 2.204, "largest_force_left_ev_angstrom": 0.104, "structure_from_learned_potential": {"lattice_angstrom": [[9.567, 5.524, 0.0], [-9.567, 5.524, 0.0], [0.0, 0.0, 44.346]], "sites_fractional": [["Ga", 0.9947, 0.4998, 0.6323], ["Ga", 0.1646, 0.8309, 0.6321], ["Ga", 0.998, 0.0029, 0.6337], ["Ga", 0.1647, 0.3389, 0.6317], ["Ga", 0.3319, 0.666, 0.6324], ["Ga", 0.3344, 0.1712, 0.633], ["Ga", 0.497, 0.5014, 0.6348], ["Ga", 0.666, 0.8347, 0.6343], ["Ga", 0.5023, 0.0016, 0.631], ["Ga", 0.6678, 0.3371, 0.6322], ["Ga", 0.8323, 0.6675, 0.6345], ["Ga", 0.8331, 0.1702, 0.6322], ["N", 0.1649, 0.665, 0.618], ["N", 0.3332, 0.003, 0.6185], ["N", 0.1662, 0.1692, 0.6194], ["N", 0.3334, 0.5007, 0.6177], ["N", 0.4996, 0.8329, 0.6183], ["N", 0.4992, 0.3366, 0.6189], ["N", 0.6648, 0.6667, 0.6197], ["N", 0.831, 0.001, 0.6184], ["N", 0.6669, 0.1697, 0.6177], ["N", 0.8328, 0.505, 0.6175], ["N", 0.9988, 0.8357, 0.6192], ["N", 0.9971, 0.3356, 0.6172], ["Ga", 0.1665, 0.6661, 0.5742], ["Ga", 0.3333, 0.0007, 0.5744], ["Ga", 0.1665, 0.1666, 0.5747], ["Ga", 0.3339, 0.5001, 0.5742], ["Ga", 0.5003, 0.8329, 0.5743], ["Ga", 0.4999, 0.3342, 0.5746], ["Ga", 0.6664, 0.6664, 0.5752], ["Ga", 0.8327, 0.9998, 0.5746], ["Ga", 0.6672, 0.1674, 0.574], ["Ga", 0.8336, 0.5012, 0.5741], ["Ga", 0.9993, 0.8333, 0.5748], ["Ga", 0.9994, 0.3337, 0.5738], ["N", 0.0, 0.5, 0.5597], ["N", 0.1667, 0.8333, 0.5597], ["N", 0.0, 0.0, 0.5597], ["N", 0.1667, 0.3333, 0.5597], ["N", 0.3333, 0.6667, 0.5597], ["N", 0.3333, 0.1667, 0.5597], ["N", 0.5, 0.5, 0.5597], ["N", 0.6667, 0.8333, 0.5597], ["N", 0.5, 0.0, 0.5597], ["N", 0.6667, 0.3333, 0.5597], ["N", 0.8333, 0.6667, 0.5597], ["N", 0.8333, 0.1667, 0.5597], ["Ga", 0.0, 0.5, 0.5156], ["Ga", 0.1667, 0.8333, 0.5156], ["Ga", 0.0, 0.0, 0.5156], ["Ga", 0.1667, 0.3333, 0.5156], ["Ga", 0.3333, 0.6667, 0.5156], ["Ga", 0.3333, 0.1667, 0.5156], ["Ga", 0.5, 0.5, 0.5156], ["Ga", 0.6667, 0.8333, 0.5156], ["Ga", 0.5, 0.0, 0.5156], ["Ga", 0.6667, 0.3333, 0.5156], ["Ga", 0.8333, 0.6667, 0.5156], ["Ga", 0.8333, 0.1667, 0.5156], ["N", 0.1667, 0.6667, 0.5011], ["N", 0.3333, 1.0, 0.5011], ["N", 0.1667, 0.1667, 0.5011], ["N", 0.3333, 0.5, 0.5011], ["N", 0.5, 0.8333, 0.5011], ["N", 0.5, 0.3333, 0.5011], ["N", 0.6667, 0.6667, 0.5011], ["N", 0.8333, 1.0, 0.5011], ["N", 0.6667, 0.1667, 0.5011], ["N", 0.8333, 0.5, 0.5011], ["N", 0.0, 0.8333, 0.5011], ["N", 1.0, 0.3333, 0.5011], ["Ga", 0.1667, 0.6667, 0.457], ["Ga", 0.3333, 1.0, 0.457], ["Ga", 0.1667, 0.1667, 0.457], ["Ga", 0.3333, 0.5, 0.457], ["Ga", 0.5, 0.8333, 0.457], ["Ga", 0.5, 0.3333, 0.457], ["Ga", 0.6667, 0.6667, 0.457], ["Ga", 0.8333, 1.0, 0.457], ["Ga", 0.6667, 0.1667, 0.457], ["Ga", 0.8333, 0.5, 0.457], ["Ga", 0.0, 0.8333, 0.457], ["Ga", 1.0, 0.3333, 0.457], ["N", 0.0, 0.5, 0.4426], ["N", 0.1667, 0.8333, 0.4426], ["N", 0.0, 0.0, 0.4426], ["N", 0.1667, 0.3333, 0.4426], ["N", 0.3333, 0.6667, 0.4426], ["N", 0.3333, 0.1667, 0.4426], ["N", 0.5, 0.5, 0.4426], ["N", 0.6667, 0.8333, 0.4426], ["N", 0.5, 0.0, 0.4426], ["N", 0.6667, 0.3333, 0.4426], ["N", 0.8333, 0.6667, 0.4426], ["N", 0.8333, 0.1667, 0.4426], ["Ga", 0.0, 0.5, 0.3984], ["Ga", 0.1667, 0.8333, 0.3984], ["Ga", 0.0, 0.0, 0.3984], ["Ga", 0.1667, 0.3333, 0.3984], ["Ga", 0.3333, 0.6667, 0.3984], ["Ga", 0.3333, 0.1667, 0.3984], ["Ga", 0.5, 0.5, 0.3984], ["Ga", 0.6667, 0.8333, 0.3984], ["Ga", 0.5, 0.0, 0.3984], ["Ga", 0.6667, 0.3333, 0.3984], ["Ga", 0.8333, 0.6667, 0.3984], ["Ga", 0.8333, 0.1667, 0.3984], ["N", 0.1667, 0.6667, 0.384], ["N", 0.3333, 1.0, 0.384], ["N", 0.1667, 0.1667, 0.384], ["N", 0.3333, 0.5, 0.384], ["N", 0.5, 0.8333, 0.384], ["N", 0.5, 0.3333, 0.384], ["N", 0.6667, 0.6667, 0.384], ["N", 0.8333, 1.0, 0.384], ["N", 0.6667, 0.1667, 0.384], ["N", 0.8333, 0.5, 0.384], ["N", 0.0, 0.8333, 0.384], ["N", 1.0, 0.3333, 0.384], ["H", 0.3333, 1.0, 0.361], ["H", 0.1667, 0.1667, 0.361], ["H", 0.3333, 0.5, 0.361], ["H", 0.5, 0.8333, 0.361], ["H", 0.6667, 0.6667, 0.361], ["H", 0.6667, 0.1667, 0.361], ["H", 0.8333, 0.5, 0.361], ["H", 0.0, 0.8333, 0.361], ["H", 1.0, 0.3333, 0.361], ["Ga", 0.0001, 0.4991, 0.9993], ["Ga", 0.1682, 0.8325, 0.9967], ["Ga", 0.9966, 0.9993, 0.0061], ["Ga", 0.1681, 0.3367, 0.9996], ["Ga", 0.3347, 0.6672, 0.0014], ["Ga", 0.3364, 0.1671, 0.9997], ["Ga", 0.5018, 0.5008, 0.0017], ["Ga", 0.6759, 0.8365, 0.0006], ["Ga", 0.5013, 0.0024, 0.9996], ["Ga", 0.6681, 0.3356, 0.9991], ["Ga", 0.8341, 0.6667, 0.0002], ["Ga", 0.8307, 0.1673, 0.9991], ["N", 0.1665, 0.6664, 0.0137], ["N", 0.3317, 0.9979, 0.0137], ["N", 0.1669, 0.1673, 0.0135], ["N", 0.3344, 0.4997, 0.0151], ["N", 0.5054, 0.8354, 0.0135], ["N", 0.5029, 0.3348, 0.0149], ["N", 0.6692, 0.667, 0.0149], ["N", 0.8355, 0.0073, 0.0164], ["N", 0.6681, 0.1704, 0.0144], ["N", 0.8343, 0.5004, 0.0145], ["N", 0.0015, 0.8341, 0.0137], ["N", 0.999, 0.3324, 0.0141], ["Ga", 0.1661, 0.6665, 0.058], ["Ga", 0.3329, 0.9993, 0.0578], ["Ga", 0.1682, 0.1683, 0.0587], ["Ga", 0.3334, 0.4999, 0.0588], ["Ga", 0.5011, 0.8341, 0.0582], ["Ga", 0.5013, 0.3336, 0.0586], ["Ga", 0.6673, 0.6666, 0.0588], ["Ga", 0.8327, 0.0015, 0.0599], ["Ga", 0.6672, 0.1677, 0.0583], ["Ga", 0.8332, 0.4991, 0.0583], ["Ga", 0.0006, 0.832, 0.0587], ["Ga", 0.9995, 0.3331, 0.0581], ["N", 0.0, 0.5, 0.073], ["N", 0.1667, 0.8333, 0.073], ["N", 0.0, 0.0, 0.073], ["N", 0.1667, 0.3333, 0.073], ["N", 0.3333, 0.6667, 0.073], ["N", 0.3333, 0.1667, 0.073], ["N", 0.5, 0.5, 0.073], ["N", 0.6667, 0.8333, 0.073], ["N", 0.5, 0.0, 0.073], ["N", 0.6667, 0.3333, 0.073], ["N", 0.8333, 0.6667, 0.073], ["N", 0.8333, 0.1667, 0.073], ["Ga", 0.0, 0.5, 0.1171], ["Ga", 0.1667, 0.8333, 0.1171], ["Ga", 0.0, 0.0, 0.1171], ["Ga", 0.1667, 0.3333, 0.1171], ["Ga", 0.3333, 0.6667, 0.1171], ["Ga", 0.3333, 0.1667, 0.1171], ["Ga", 0.5, 0.5, 0.1171], ["Ga", 0.6667, 0.8333, 0.1171], ["Ga", 0.5, 0.0, 0.1171], ["Ga", 0.6667, 0.3333, 0.1171], ["Ga", 0.8333, 0.6667, 0.1171], ["Ga", 0.8333, 0.1667, 0.1171], ["N", 0.1667, 0.6667, 0.1316], ["N", 0.3333, 1.0, 0.1316], ["N", 0.1667, 0.1667, 0.1316], ["N", 0.3333, 0.5, 0.1316], ["N", 0.5, 0.8333, 0.1316], ["N", 0.5, 0.3333, 0.1316], ["N", 0.6667, 0.6667, 0.1316], ["N", 0.8333, 1.0, 0.1316], ["N", 0.6667, 0.1667, 0.1316], ["N", 0.8333, 0.5, 0.1316], ["N", 0.0, 0.8333, 0.1316], ["N", 1.0, 0.3333, 0.1316], ["Ga", 0.1667, 0.6667, 0.1757], ["Ga", 0.3333, 1.0, 0.1757], ["Ga", 0.1667, 0.1667, 0.1757], ["Ga", 0.3333, 0.5, 0.1757], ["Ga", 0.5, 0.8333, 0.1757], ["Ga", 0.5, 0.3333, 0.1757], ["Ga", 0.6667, 0.6667, 0.1757], ["Ga", 0.8333, 1.0, 0.1757], ["Ga", 0.6667, 0.1667, 0.1757], ["Ga", 0.8333, 0.5, 0.1757], ["Ga", 0.0, 0.8333, 0.1757], ["Ga", 1.0, 0.3333, 0.1757], ["N", 0.0, 0.5, 0.1901], ["N", 0.1667, 0.8333, 0.1901], ["N", 0.0, 0.0, 0.1901], ["N", 0.1667, 0.3333, 0.1901], ["N", 0.3333, 0.6667, 0.1901], ["N", 0.3333, 0.1667, 0.1901], ["N", 0.5, 0.5, 0.1901], ["N", 0.6667, 0.8333, 0.1901], ["N", 0.5, 0.0, 0.1901], ["N", 0.6667, 0.3333, 0.1901], ["N", 0.8333, 0.6667, 0.1901], ["N", 0.8333, 0.1667, 0.1901], ["Ga", 0.0, 0.5, 0.2343], ["Ga", 0.1667, 0.8333, 0.2343], ["Ga", 0.0, 0.0, 0.2343], ["Ga", 0.1667, 0.3333, 0.2343], ["Ga", 0.3333, 0.6667, 0.2343], ["Ga", 0.3333, 0.1667, 0.2343], ["Ga", 0.5, 0.5, 0.2343], ["Ga", 0.6667, 0.8333, 0.2343], ["Ga", 0.5, 0.0, 0.2343], ["Ga", 0.6667, 0.3333, 0.2343], ["Ga", 0.8333, 0.6667, 0.2343], ["Ga", 0.8333, 0.1667, 0.2343], ["N", 0.1667, 0.6667, 0.2487], ["N", 0.3333, 1.0, 0.2487], ["N", 0.1667, 0.1667, 0.2487], ["N", 0.3333, 0.5, 0.2487], ["N", 0.5, 0.8333, 0.2487], ["N", 0.5, 0.3333, 0.2487], ["N", 0.6667, 0.6667, 0.2487], ["N", 0.8333, 1.0, 0.2487], ["N", 0.6667, 0.1667, 0.2487], ["N", 0.8333, 0.5, 0.2487], ["N", 0.0, 0.8333, 0.2487], ["N", 1.0, 0.3333, 0.2487], ["H", 0.3333, 1.0, 0.2717], ["H", 0.1667, 0.1667, 0.2717], ["H", 0.3333, 0.5, 0.2717], ["H", 0.5, 0.8333, 0.2717], ["H", 0.6667, 0.6667, 0.2717], ["H", 0.6667, 0.1667, 0.2717], ["H", 0.8333, 0.5, 0.2717], ["H", 0.0, 0.8333, 0.2717], ["H", 1.0, 0.3333, 0.2717], ["Zr", 0.3984, 0.3463, 0.7091], ["O", 0.3298, 0.6497, 0.6738], ["Zr", 0.995, 0.8302, 0.8266], ["O", 0.9384, 0.9629, 0.8374], ["O", 0.0666, 0.1879, 0.7828], ["O", 0.6506, 0.9974, 0.9036], ["Zr", 0.8469, 0.8365, 0.7021], ["O", 0.1626, 0.3562, 0.9586], ["O", 0.347, 0.1742, 0.6765], ["O", 0.9759, 0.2828, 0.8415], ["Zr", 0.3334, 0.9957, 0.6937], ["Zr", 0.1525, 0.0909, 0.7599], ["O", 0.8845, 0.3452, 0.7893], ["O", 0.5798, 0.7333, 0.9161], ["Nb", 0.4134, 0.5819, 0.9327], ["Nb", 0.0113, 0.2004, 0.7012], ["O", 0.5097, 0.5189, 0.8638], ["O", 0.5228, 0.2094, 0.9058], ["O", 0.1165, 0.9373, 0.7892], ["Zr", 0.4886, 0.6977, 0.707], ["O", 0.7913, 0.3891, 0.849], ["Zr", 0.7782, 0.935, 0.9244], ["O", 0.7694, 0.8637, 0.9647], ["Zr", 0.0452, 0.7548, 0.7537], ["O", 0.1027, 0.3957, 0.8928], ["O", 0.0436, 0.3536, 0.7242], ["Nb", 0.9284, 0.2112, 0.8036], ["O", 0.2028, 0.2215, 0.863], ["O", 0.2092, 0.7378, 0.7826], ["O", 0.6967, 0.5277, 0.9072], ["Zr", 0.9676, 0.4418, 0.8698], ["O", 0.6756, 0.7429, 0.7288], ["O", 0.8408, 0.3372, 0.9096], ["O", 0.5927, 0.4007, 0.725], ["O", 0.3557, 0.8848, 0.9041], ["O", 0.1742, 0.202, 0.7188], ["O", 0.1024, 0.8788, 0.8642], ["O", 0.525, 0.0313, 0.9597], ["O", 0.3677, 0.813, 0.8457], ["O", 0.6657, 0.8282, 0.6762], ["Zr", 0.4837, 0.3316, 0.9305], ["O", 0.8495, 0.0605, 0.7218], ["O", 0.4415, 0.5176, 0.7354], ["O", 0.8371, 0.6766, 0.6768], ["O", 0.3139, 0.6763, 0.7297], ["O", 0.9589, 0.112, 0.911], ["Zr", 0.1644, 0.8434, 0.9127], ["O", 0.1393, 0.35, 0.6725], ["O", 0.4941, 0.078, 0.7246], ["O", 0.995, 0.617, 0.9024], ["O", 0.5103, 0.0083, 0.6728], ["O", 0.8221, 0.1546, 0.9562], ["O", 0.9837, 0.5065, 0.674], ["Zr", 0.2891, 0.4224, 0.8683], ["Zr", 0.4023, 0.8776, 0.7575], ["O", 0.6898, 0.3606, 0.6725], ["O", 0.8038, 0.6499, 0.8454], ["O", 0.0273, 0.5959, 0.7277], ["Nb", 0.2597, 0.6759, 0.8188], ["O", 0.6525, 0.4153, 0.7842], ["O", 0.8548, 0.6413, 0.9594], ["Zr", 0.5618, 0.2289, 0.7576], ["O", 0.5079, 0.5136, 0.9593], ["Zr", 0.8239, 0.4734, 0.8093], ["Zr", 0.6387, 0.1517, 0.9279], ["O", 0.8294, 0.6357, 0.7358], ["O", 0.7434, 0.2764, 0.729], ["O", 0.7629, 0.041, 0.8028], ["O", 0.9695, 0.4658, 0.9577], ["O", 0.357, 0.4017, 0.9121], ["Zr", 0.6407, 0.5789, 0.7553], ["O", 0.3643, 0.2103, 0.7529], ["O", 0.2435, 0.8991, 0.7352], ["O", 0.0091, 0.9131, 0.7346], ["O", 0.1445, 0.0081, 0.9147], ["O", 0.8373, 0.8348, 0.895], ["O", 0.3616, 0.2047, 0.96], ["O", 0.5016, 0.0577, 0.7817], ["Zr", 0.0021, 0.3015, 0.932], ["O", 0.4696, 0.4938, 0.6766], ["O", 0.9797, 0.0112, 0.6753], ["O", 0.6856, 0.7055, 0.7917], ["Nb", 0.6898, 0.6508, 0.8758], ["O", 0.3391, 0.6165, 0.8944], ["O", 0.0705, 0.5921, 0.8362], ["Zr", 0.6404, 0.8338, 0.8114], ["Zr", 0.148, 0.5422, 0.7027], ["O", 0.3472, 0.6589, 0.9598], ["O", 0.4548, 0.7732, 0.7925], ["Zr", 0.8144, 0.475, 0.7045], ["O", 0.619, 0.7908, 0.8552], ["O", 0.6717, 0.3472, 0.9555], ["O", 0.5568, 0.8926, 0.7282], ["O", 0.2765, 0.5209, 0.829], ["O", 0.9364, 0.668, 0.7931], ["O", 0.1879, 0.834, 0.6729], ["Nb", 0.8522, 0.5175, 0.9321], ["Zr", 0.0541, 0.0386, 0.8793], ["O", 0.8388, 0.177, 0.6739], ["Zr", 0.6783, 0.0862, 0.7065], ["Zr", 0.473, 0.822, 0.8848], ["O", 0.1578, 0.8153, 0.9563]]}, "structure_after_r2scan": {"lattice_angstrom": [[9.567, 5.524, 0.0], [-9.567, 5.524, 0.0], [0.0, 0.0, 44.346]], "sites_fractional": [["Ga", 0.9945, 0.4986, 0.6325], ["Ga", 0.1647, 0.8298, 0.6315], ["Ga", 0.9991, 0.0018, 0.6326], ["Ga", 0.165, 0.3369, 0.6317], ["Ga", 0.332, 0.6646, 0.6325], ["Ga", 0.3347, 0.1685, 0.6329], ["Ga", 0.4962, 0.4989, 0.6352], ["Ga", 0.6648, 0.8342, 0.6345], ["Ga", 0.5018, 0.0002, 0.6306], ["Ga", 0.6688, 0.3374, 0.6322], ["Ga", 0.8335, 0.6691, 0.6338], ["Ga", 0.833, 0.1683, 0.6323], ["N", 0.1649, 0.6631, 0.618], ["N", 0.3334, 0.0016, 0.6182], ["N", 0.1677, 0.1689, 0.6191], ["N", 0.3334, 0.4992, 0.6179], ["N", 0.499, 0.8315, 0.6182], ["N", 0.4993, 0.3352, 0.6191], ["N", 0.6633, 0.6659, 0.62], ["N", 0.8307, 0.9994, 0.6184], ["N", 0.6675, 0.1693, 0.6179], ["N", 0.8337, 0.5053, 0.6176], ["N", 0.0005, 0.8359, 0.6184], ["N", 0.9973, 0.3339, 0.6176], ["Ga", 0.1664, 0.6657, 0.5742], ["Ga", 0.3333, 0.0005, 0.5741], ["Ga", 0.1669, 0.1669, 0.5745], ["Ga", 0.334, 0.5, 0.5743], ["Ga", 0.5002, 0.8325, 0.5743], ["Ga", 0.5, 0.3342, 0.5748], ["Ga", 0.6659, 0.6663, 0.5753], ["Ga", 0.8325, 0.9996, 0.5745], ["Ga", 0.6674, 0.1675, 0.5741], ["Ga", 0.8338, 0.5014, 0.5741], ["Ga", 0.9996, 0.8334, 0.5744], ["Ga", 0.9995, 0.3336, 0.574], ["N", 0.0, 0.5, 0.5597], ["N", 0.1667, 0.8333, 0.5597], ["N", 0.0, 0.0, 0.5597], ["N", 0.1667, 0.3333, 0.5597], ["N", 0.3333, 0.6667, 0.5597], ["N", 0.3333, 0.1667, 0.5597], ["N", 0.5, 0.5, 0.5597], ["N", 0.6667, 0.8333, 0.5597], ["N", 0.5, 0.0, 0.5597], ["N", 0.6667, 0.3333, 0.5597], ["N", 0.8333, 0.6667, 0.5597], ["N", 0.8333, 0.1667, 0.5597], ["Ga", 0.0, 0.5, 0.5156], ["Ga", 0.1667, 0.8333, 0.5156], ["Ga", 0.0, 0.0, 0.5156], ["Ga", 0.1667, 0.3333, 0.5156], ["Ga", 0.3333, 0.6667, 0.5156], ["Ga", 0.3333, 0.1667, 0.5156], ["Ga", 0.5, 0.5, 0.5156], ["Ga", 0.6667, 0.8333, 0.5156], ["Ga", 0.5, 0.0, 0.5156], ["Ga", 0.6667, 0.3333, 0.5156], ["Ga", 0.8333, 0.6667, 0.5156], ["Ga", 0.8333, 0.1667, 0.5156], ["N", 0.1667, 0.6667, 0.5011], ["N", 0.3333, 1.0, 0.5011], ["N", 0.1667, 0.1667, 0.5011], ["N", 0.3333, 0.5, 0.5011], ["N", 0.5, 0.8333, 0.5011], ["N", 0.5, 0.3333, 0.5011], ["N", 0.6667, 0.6667, 0.5011], ["N", 0.8333, 1.0, 0.5011], ["N", 0.6667, 0.1667, 0.5011], ["N", 0.8333, 0.5, 0.5011], ["N", 0.0, 0.8333, 0.5011], ["N", 1.0, 0.3333, 0.5011], ["Ga", 0.1667, 0.6667, 0.457], ["Ga", 0.3333, 1.0, 0.457], ["Ga", 0.1667, 0.1667, 0.457], ["Ga", 0.3333, 0.5, 0.457], ["Ga", 0.5, 0.8333, 0.457], ["Ga", 0.5, 0.3333, 0.457], ["Ga", 0.6667, 0.6667, 0.457], ["Ga", 0.8333, 1.0, 0.457], ["Ga", 0.6667, 0.1667, 0.457], ["Ga", 0.8333, 0.5, 0.457], ["Ga", 0.0, 0.8333, 0.457], ["Ga", 1.0, 0.3333, 0.457], ["N", 0.0, 0.5, 0.4426], ["N", 0.1667, 0.8333, 0.4426], ["N", 0.0, 0.0, 0.4426], ["N", 0.1667, 0.3333, 0.4426], ["N", 0.3333, 0.6667, 0.4426], ["N", 0.3333, 0.1667, 0.4426], ["N", 0.5, 0.5, 0.4426], ["N", 0.6667, 0.8333, 0.4426], ["N", 0.5, 0.0, 0.4426], ["N", 0.6667, 0.3333, 0.4426], ["N", 0.8333, 0.6667, 0.4426], ["N", 0.8333, 0.1667, 0.4426], ["Ga", 0.0, 0.5, 0.3984], ["Ga", 0.1667, 0.8333, 0.3984], ["Ga", 0.0, 0.0, 0.3984], ["Ga", 0.1667, 0.3333, 0.3984], ["Ga", 0.3333, 0.6667, 0.3984], ["Ga", 0.3333, 0.1667, 0.3984], ["Ga", 0.5, 0.5, 0.3984], ["Ga", 0.6667, 0.8333, 0.3984], ["Ga", 0.5, 0.0, 0.3984], ["Ga", 0.6667, 0.3333, 0.3984], ["Ga", 0.8333, 0.6667, 0.3984], ["Ga", 0.8333, 0.1667, 0.3984], ["N", 0.1667, 0.6667, 0.384], ["N", 0.3333, 1.0, 0.384], ["N", 0.1667, 0.1667, 0.384], ["N", 0.3333, 0.5, 0.384], ["N", 0.5, 0.8333, 0.384], ["N", 0.5, 0.3333, 0.384], ["N", 0.6667, 0.6667, 0.384], ["N", 0.8333, 1.0, 0.384], ["N", 0.6667, 0.1667, 0.384], ["N", 0.8333, 0.5, 0.384], ["N", 0.0, 0.8333, 0.384], ["N", 1.0, 0.3333, 0.384], ["H", 0.3333, 1.0, 0.361], ["H", 0.1667, 0.1667, 0.361], ["H", 0.3333, 0.5, 0.361], ["H", 0.5, 0.8333, 0.361], ["H", 0.6667, 0.6667, 0.361], ["H", 0.6667, 0.1667, 0.361], ["H", 0.8333, 0.5, 0.361], ["H", 0.0, 0.8333, 0.361], ["H", 1.0, 0.3333, 0.361], ["Ga", 0.9987, 0.4964, 0.9989], ["Ga", 0.1677, 0.8305, 0.9962], ["Ga", 0.9959, 0.9976, 0.0058], ["Ga", 0.1677, 0.3354, 0.9996], ["Ga", 0.3346, 0.6658, 0.0013], ["Ga", 0.3353, 0.1653, 0.9997], ["Ga", 0.5014, 0.4991, 0.0015], ["Ga", 0.675, 0.8345, 0.0008], ["Ga", 0.5004, 0.0001, 0.9995], ["Ga", 0.6673, 0.3335, 0.9989], ["Ga", 0.8337, 0.665, 0.9996], ["Ga", 0.83, 0.1651, 0.9989], ["N", 0.1657, 0.6642, 0.0134], ["N", 0.3308, 0.996, 0.0136], ["N", 0.1663, 0.1659, 0.0136], ["N", 0.3344, 0.4985, 0.0152], ["N", 0.505, 0.8338, 0.0137], ["N", 0.5024, 0.3331, 0.0148], ["N", 0.669, 0.665, 0.0149], ["N", 0.8347, 0.0054, 0.0164], ["N", 0.6675, 0.1686, 0.0142], ["N", 0.8338, 0.4985, 0.0143], ["N", 0.0011, 0.8323, 0.0134], ["N", 0.9983, 0.3304, 0.0141], ["Ga", 0.1659, 0.6662, 0.0578], ["Ga", 0.3327, 0.9989, 0.0577], ["Ga", 0.168, 0.1681, 0.0586], ["Ga", 0.3335, 0.4998, 0.0588], ["Ga", 0.5009, 0.8339, 0.0581], ["Ga", 0.5012, 0.3335, 0.0585], ["Ga", 0.6672, 0.6663, 0.0587], ["Ga", 0.8326, 0.0015, 0.0598], ["Ga", 0.667, 0.1675, 0.0581], ["Ga", 0.8331, 0.499, 0.0581], ["Ga", 0.0006, 0.8316, 0.0584], ["Ga", 0.9992, 0.3329, 0.058], ["N", 0.0, 0.5, 0.073], ["N", 0.1667, 0.8333, 0.073], ["N", 0.0, 0.0, 0.073], ["N", 0.1667, 0.3333, 0.073], ["N", 0.3333, 0.6667, 0.073], ["N", 0.3333, 0.1667, 0.073], ["N", 0.5, 0.5, 0.073], ["N", 0.6667, 0.8333, 0.073], ["N", 0.5, 0.0, 0.073], ["N", 0.6667, 0.3333, 0.073], ["N", 0.8333, 0.6667, 0.073], ["N", 0.8333, 0.1667, 0.073], ["Ga", 0.0, 0.5, 0.1171], ["Ga", 0.1667, 0.8333, 0.1171], ["Ga", 0.0, 0.0, 0.1171], ["Ga", 0.1667, 0.3333, 0.1171], ["Ga", 0.3333, 0.6667, 0.1171], ["Ga", 0.3333, 0.1667, 0.1171], ["Ga", 0.5, 0.5, 0.1171], ["Ga", 0.6667, 0.8333, 0.1171], ["Ga", 0.5, 0.0, 0.1171], ["Ga", 0.6667, 0.3333, 0.1171], ["Ga", 0.8333, 0.6667, 0.1171], ["Ga", 0.8333, 0.1667, 0.1171], ["N", 0.1667, 0.6667, 0.1316], ["N", 0.3333, 1.0, 0.1316], ["N", 0.1667, 0.1667, 0.1316], ["N", 0.3333, 0.5, 0.1316], ["N", 0.5, 0.8333, 0.1316], ["N", 0.5, 0.3333, 0.1316], ["N", 0.6667, 0.6667, 0.1316], ["N", 0.8333, 1.0, 0.1316], ["N", 0.6667, 0.1667, 0.1316], ["N", 0.8333, 0.5, 0.1316], ["N", 0.0, 0.8333, 0.1316], ["N", 1.0, 0.3333, 0.1316], ["Ga", 0.1667, 0.6667, 0.1757], ["Ga", 0.3333, 1.0, 0.1757], ["Ga", 0.1667, 0.1667, 0.1757], ["Ga", 0.3333, 0.5, 0.1757], ["Ga", 0.5, 0.8333, 0.1757], ["Ga", 0.5, 0.3333, 0.1757], ["Ga", 0.6667, 0.6667, 0.1757], ["Ga", 0.8333, 1.0, 0.1757], ["Ga", 0.6667, 0.1667, 0.1757], ["Ga", 0.8333, 0.5, 0.1757], ["Ga", 0.0, 0.8333, 0.1757], ["Ga", 1.0, 0.3333, 0.1757], ["N", 0.0, 0.5, 0.1901], ["N", 0.1667, 0.8333, 0.1901], ["N", 0.0, 0.0, 0.1901], ["N", 0.1667, 0.3333, 0.1901], ["N", 0.3333, 0.6667, 0.1901], ["N", 0.3333, 0.1667, 0.1901], ["N", 0.5, 0.5, 0.1901], ["N", 0.6667, 0.8333, 0.1901], ["N", 0.5, 0.0, 0.1901], ["N", 0.6667, 0.3333, 0.1901], ["N", 0.8333, 0.6667, 0.1901], ["N", 0.8333, 0.1667, 0.1901], ["Ga", 0.0, 0.5, 0.2343], ["Ga", 0.1667, 0.8333, 0.2343], ["Ga", 0.0, 0.0, 0.2343], ["Ga", 0.1667, 0.3333, 0.2343], ["Ga", 0.3333, 0.6667, 0.2343], ["Ga", 0.3333, 0.1667, 0.2343], ["Ga", 0.5, 0.5, 0.2343], ["Ga", 0.6667, 0.8333, 0.2343], ["Ga", 0.5, 0.0, 0.2343], ["Ga", 0.6667, 0.3333, 0.2343], ["Ga", 0.8333, 0.6667, 0.2343], ["Ga", 0.8333, 0.1667, 0.2343], ["N", 0.1667, 0.6667, 0.2487], ["N", 0.3333, 1.0, 0.2487], ["N", 0.1667, 0.1667, 0.2487], ["N", 0.3333, 0.5, 0.2487], ["N", 0.5, 0.8333, 0.2487], ["N", 0.5, 0.3333, 0.2487], ["N", 0.6667, 0.6667, 0.2487], ["N", 0.8333, 1.0, 0.2487], ["N", 0.6667, 0.1667, 0.2487], ["N", 0.8333, 0.5, 0.2487], ["N", 0.0, 0.8333, 0.2487], ["N", 1.0, 0.3333, 0.2487], ["H", 0.3333, 1.0, 0.2717], ["H", 0.1667, 0.1667, 0.2717], ["H", 0.3333, 0.5, 0.2717], ["H", 0.5, 0.8333, 0.2717], ["H", 0.6667, 0.6667, 0.2717], ["H", 0.6667, 0.1667, 0.2717], ["H", 0.8333, 0.5, 0.2717], ["H", 0.0, 0.8333, 0.2717], ["H", 1.0, 0.3333, 0.2717], ["Zr", 0.3921, 0.3297, 0.7092], ["O", 0.3311, 0.6449, 0.6739], ["Zr", 0.9867, 0.8153, 0.8263], ["O", 0.942, 0.9614, 0.8358], ["O", 0.0658, 0.1635, 0.784], ["O", 0.6445, 0.9879, 0.9033], ["Zr", 0.8475, 0.8408, 0.701], ["O", 0.1613, 0.3518, 0.9587], ["O", 0.3456, 0.1641, 0.6763], ["O", 0.9571, 0.251, 0.8442], ["Zr", 0.329, 0.9848, 0.6942], ["Zr", 0.1466, 0.0672, 0.759], ["O", 0.8929, 0.3116, 0.7888], ["O", 0.577, 0.7242, 0.9155], ["Nb", 0.4101, 0.574, 0.9327], ["Nb", 0.0078, 0.1897, 0.7008], ["O", 0.5033, 0.5085, 0.8647], ["O", 0.5179, 0.1995, 0.9059], ["O", 0.1072, 0.9149, 0.7888], ["Zr", 0.4866, 0.6766, 0.7071], ["O", 0.7837, 0.3749, 0.8464], ["Zr", 0.7745, 0.9296, 0.9244], ["O", 0.7659, 0.8582, 0.9648], ["Zr", 0.0361, 0.7324, 0.7536], ["O", 0.0987, 0.3872, 0.8927], ["O", 0.0355, 0.3394, 0.7241], ["Nb", 0.9251, 0.1749, 0.8059], ["O", 0.199, 0.2106, 0.8634], ["O", 0.1996, 0.7169, 0.7823], ["O", 0.6925, 0.5182, 0.9079], ["Zr", 0.9549, 0.4183, 0.8688], ["O", 0.675, 0.7117, 0.726], ["O", 0.8349, 0.3266, 0.9093], ["O", 0.5822, 0.3728, 0.7251], ["O", 0.3497, 0.875, 0.903], ["O", 0.1679, 0.1878, 0.7193], ["O", 0.0933, 0.8638, 0.864], ["O", 0.5206, 0.0213, 0.9594], ["O", 0.3531, 0.7899, 0.8455], ["O", 0.6616, 0.8383, 0.6769], ["Zr", 0.4807, 0.3237, 0.9305], ["O", 0.8485, 0.0392, 0.7211], ["O", 0.4368, 0.4966, 0.7362], ["O", 0.8447, 0.6965, 0.6749], ["O", 0.313, 0.6553, 0.73], ["O", 0.9558, 0.1051, 0.9111], ["Zr", 0.1581, 0.8325, 0.9119], ["O", 0.1424, 0.3425, 0.6731], ["O", 0.4886, 0.0435, 0.7252], ["O", 0.9887, 0.6056, 0.9023], ["O", 0.5062, 0.9999, 0.6724], ["O", 0.8197, 0.1484, 0.9563], ["O", 0.9827, 0.4936, 0.6743], ["Zr", 0.2845, 0.4107, 0.8686], ["Zr", 0.3942, 0.8554, 0.7568], ["O", 0.6907, 0.3624, 0.6724], ["O", 0.7969, 0.6515, 0.8471], ["O", 0.0306, 0.5787, 0.7282], ["Nb", 0.2518, 0.6546, 0.8178], ["O", 0.6561, 0.3866, 0.7829], ["O", 0.8537, 0.636, 0.959], ["Zr", 0.5533, 0.2015, 0.7572], ["O", 0.5062, 0.5069, 0.9594], ["Zr", 0.8337, 0.4456, 0.8058], ["Zr", 0.6343, 0.1427, 0.9277], ["O", 0.8239, 0.5969, 0.7367], ["O", 0.7346, 0.2466, 0.728], ["O", 0.7544, 0.0124, 0.8012], ["O", 0.9665, 0.4581, 0.9576], ["O", 0.3527, 0.3925, 0.9128], ["Zr", 0.6377, 0.5532, 0.7544], ["O", 0.3569, 0.1815, 0.7505], ["O", 0.2351, 0.8804, 0.7351], ["O", 0.9991, 0.8908, 0.7344], ["O", 0.1405, 0.9984, 0.9141], ["O", 0.8341, 0.8317, 0.895], ["O", 0.3578, 0.1969, 0.9599], ["O", 0.4893, 0.033, 0.7821], ["Zr", 0.0006, 0.2948, 0.932], ["O", 0.4678, 0.4868, 0.6773], ["O", 0.9862, 0.0145, 0.6741], ["O", 0.6746, 0.6801, 0.7906], ["Nb", 0.6819, 0.6441, 0.8769], ["O", 0.3338, 0.6064, 0.8952], ["O", 0.0592, 0.5633, 0.8347], ["Zr", 0.6288, 0.8079, 0.8103], ["Zr", 0.1488, 0.528, 0.7022], ["O", 0.3515, 0.6568, 0.9601], ["O", 0.4424, 0.7492, 0.7926], ["Zr", 0.8122, 0.4409, 0.7066], ["O", 0.611, 0.7782, 0.8548], ["O", 0.6684, 0.339, 0.9555], ["O", 0.5574, 0.8664, 0.7302], ["O", 0.2697, 0.5001, 0.8285], ["O", 0.9268, 0.6476, 0.7937], ["O", 0.1873, 0.8289, 0.6723], ["Nb", 0.8482, 0.5099, 0.9318], ["Zr", 0.0477, 0.0279, 0.8789], ["O", 0.8358, 0.1672, 0.6743], ["Zr", 0.6682, 0.0498, 0.7052], ["Zr", 0.4663, 0.8102, 0.8842], ["O", 0.1555, 0.8084, 0.9559]]}, "definitions": "The barrier for holes is the channel's valence edge less the insulator's, and that for electrons is the insulator's conduction edge less the channel's. By our own rule, the glass's valence edge passes over one filled level for every 20 anions, which in oxides usually puts it 0.2 to 0.7 eV under the highest, and with nitrogen can put it further. Its conduction edge passes over up to as many empty levels that are spread over fewer than ten atoms.", "run_times": ["r²SCAN and HSE06 on the channel's crystal (4 atoms): 11 s on 16 vCPUs (Intel Xeon).", "melt, quench and vibrations of the glass with PET-MAD, 6 runs (93 atoms): 754 to 887 s each on 4 vCPUs (Intel Xeon).", "r²SCAN relaxation of the glass in the DFT code, 6 runs (93 atoms): 118 to 529 s each on 16 vCPUs (AMD EPYC, Intel Xeon).", "levels of the glass in the DFT code, once with HSE06 and twice with dielectric-dependent PBE0, 6 runs (93 atoms): 171 to 803 s each on 16 vCPUs (AMD EPYC, Intel Xeon).", "melt and quench of the insulator on the channel with PET-MAD, 10 runs (270 atoms): 630 to 1,645 s each on 16 vCPUs (AMD EPYC, Intel Xeon).", "r²SCAN relaxation of the stack in the DFT code, 10 runs (360 atoms): 341 to 605 s each on 16 vCPUs (AMD EPYC, Intel Xeon)."]}